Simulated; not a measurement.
{"formula": "Ba2Sn3O8", "space_group": "C2/m", "property": "point defect", "of": {"defect": "Sb on Sn's site", "site": ["Sn", "2a", 0, 0, 0]}, "method": {"name": "HSE06 supercell at one k-point, with the atoms held where r²SCAN left them after a search in PBEsol, and corrected for its size", "program": "VASP 6.6.1, with our DFT code for the band gap and the permittivities, and pydefect 0.10.1 for the correction", "known_error": "Twenty donors' levels were 0.13 eV from measured ones on average, but the eight deeper than 0.1 eV were 0.3 off and the worst 1.2."}, "notes": ["Charges from +1 to −1 were calculated, in a supercell of 65 atoms whose images lie 10.2 Å apart. There, at one mean-value k-point, away from Γ, VASP relaxed twelve defect structures with PBEsol, and then, with r²SCAN, the best at each charge that the defect held. A relaxation stops, often at its first step in the second functional, once it is predicted to gain under 4 meV more in the first or 8 meV in the second, and that gain is counted. One that runs out of steps may have up to 50 meV left. The size correction (after Kumagai and Oba) uses a static permittivity of 9.3 to 10.4 by axis. Of two sites it is on the one that is lowest at a charge of +1, by 0.13 eV in PBEsol. Its other charges were started only there, and on another site its levels may differ.", "Only the nearest neighbours are listed, so longer bonds may be left out.", "The remaining notes are on the crystal's structure and ground state.", "The gap in r²SCAN is typically 20 to 30% too narrow, by our tests."], "caution": "Some of these results are doubtful; see the notes after them.", "values": {"host_band_gap_eV": 3.87, "stable_charges": [1, 0], "further_charges_may_be_stable": true, "transition_levels": [{"charges": "+1/0", "above_valence_band_eV": 3.81, "below_conduction_band_eV": 0.05, "kind": "shallow donor"}]}, "structure": {"cell": {"a": 12.628, "b": 6.49, "c": 5.475, "beta": 110.01}, "sites": [["Ba", "4i", 0.2822, 0, 0.832], ["Sn", "2a", 0, 0, 0], ["Sn", "4h", 0, 0.2594, 0.5], ["O", "4i", 0.0914, 0, 0.4031], ["O", "4i", 0.3966, 0, 0.5215], ["O", "8j", 0.0929, 0.2169, 0.8853]], "relaxed_in": "r²SCAN", "starting_structure": "a calculated one, made by putting other elements into a structure from the Materials Project or the Crystallography Open Database and relaxing it with the learned potential PET-OMat"}, "ground_state": {"method": "r²SCAN", "program": "our DFT code", "energy_above_hull_meV_per_atom": 46, "magnetic_order": "none"}, "notes_on_the_results": {"notes": ["VASP then ran HSE06 on two of the defect's structures and on the perfect cell, with the atoms held. Those are the states that were stable in r²SCAN or might become so, and the hybrid hasn't tested any other charge. The valence-band top is the perfect cell's highest level, moved by r²SCAN's step from its k-point to the true top, and the gap of 3.9 eV is HSE06's by our DFT code. These values leave out spin–orbit coupling, which hardly changes the ground state's gap.", "As the Fermi level rises through the gap, the defect's charge goes from +1 to 0. (+1/0) is shallow: no deeper state of its electron was found, and a hydrogen-like model with a calculated band mass of 0.37 free-electron masses binds it by roughly 0.052 eV. No negative state was found to be stable in the gap (but no starting structure put a second electron into the first one's distortion).", "Counting from the valence-band top, the study from r²SCAN's energies, in the same gap, has (+1/0) at 3.68 eV. That study's energy at a charge of 0 isn't plain r²SCAN's, whose self-interaction tends to spread a carrier. The trapped electron's energy is taken from its orbital, as calculated in the same structure without that carrier. Not all of that study's levels are settled.", "At a charge of +1, it has 6 O at 1.98 to 2.04 Å, where Sn had 6 O at 2.06 to 2.11 Å.", "At a charge of −1 the extra electrons spread widely from each of the search's usual starting structures that settled in PBEsol, whose conduction band lies too low. So four distorted starting structures were relaxed again at a k-point where that band lies 0.63 eV higher. The lowest structure that kept those electrons localised was relaxed in r²SCAN at the usual k-point, and kept them there too.", "A shallow level's depth isn't the hybrid's own, since the model takes its mass and permittivity from the study in r²SCAN. HSE06 often makes so wide a gap too narrow, by a few tenths of an eV or, in the widest, by over 2 eV, so levels may lie further from one edge or both than is given, and one just inside the true gap may be missed."]}, "run_times": {"this_property": ["Our DFT code, r²SCAN single point (13 atoms, 48 k-points): 6 s on 4 vCPUs (AMD EPYC 9R45).", "Our DFT code, HSE06 single point with band energies (13 atoms, 48 k-points, bands at 3 k-points): 82 s on 16 vCPUs (AMD EPYC).", "Our DFT code, r²SCAN single point with band energies (13 atoms, 100 k-points, bands at 4 k-points): 16 s on 4 vCPUs (AMD EPYC).", "Our DFT code, r²SCAN DFPT Γ-point phonons, permittivity and Born charges with their ground state (13 atoms, 48 k-points, further k-points of its own for the field's response): 29 s on 16 vCPUs (AMD EPYC).", "pydefect, finite-size charge corrections, 19 runs: 2 to 3 s each on 4 vCPUs (AMD EPYC), summing to 44 s.", "Its runs, timed or not, include those on the perfect crystal, and the semilocal search for the defect's structures."]}}